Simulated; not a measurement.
{"step": "cyclo[CCCH2CCHCHCHCH]* → CH2CCHCHCHCHCC*", "face": "PtSi(011)", "about": "Part of a network of reactions for the thermal atomic layer deposition of PtSi on itself. The slab was cut from the crystal at rev-vdW-DF2's lattice (a = 5.657, b = 3.626, c = 5.967 Å), and is 8.2 Å thick, with its lowest 50% of atoms held and Si outermost. In rev-vdW-DF2 it had the lowest surface energy of 37 endings of 9 low-index faces that aren't polar, each in its smallest cell, at chemical potentials midway between those of the film's equilibria with its two neighbouring solids. In rev-vdW-DF2's tests of this slab with Cl, CO and an adatom, a finer k-mesh than the energies' moved an energy of adsorption by up to 0.02 eV (1.4%), and more held layers by 0.11 eV (9.7%), where the percentages are of those energies' mean size.", "method": "Plane-wave PAW DFT in our DFT code. rev-vdW-DF2 made the structures and vibrations, from starts that learned potentials proposed, and r²SCAN+rVV10, optB88-vdW and RPBE are single points on those structures. optB88-vdW is close kin to rev-vdW-DF2, so their agreement shows little, and RPBE has no dispersion, so it binds large fragments too weakly. A star marks what is adsorbed. Each fragment is alone in its cell on a clean face, where a film that grows is crowded and rough. Energies are electronic, with no zero-point energy unless they say so. The slab is Pt48Si48, with its lowest 48 atoms held, in a cell of 1.58 nm² by 27.5 Å, with a dipole correction. Its k-mesh is 2×2 shifted for structures and 2×2 shifted for energies, which are extrapolated from a Gaussian smearing of 0.2 eV. Each energy had a search for lower electronic states. rev-vdW-DF2's also tested for a magnet, and the other methods have spin only where it found one. Wavenumbers are with the slab held still, so by the reduced mass the stretch of a bond to one of its atoms is too low, by up to about half where that atom is much the lighter. Reactants and products are each at their lowest found, and apart, from runs that aren't among those timed here. Atoms count as bonded within 1.22 times the sum of their covalent radii plus 0.1 Å, and hollows of different stacking aren't told apart.", "search": "The learned potential PET-MAD began 18 scans and 40 guesses with the bonds half made, and refined the lowest, which it also tried at 24 other places. Another learned potential climbed from 32 copies of the lowest tops. DFT tried 2 of the lowest paths, and a lower one may exist. Moves between sites and conformers are taken to be faster than the step. One calculator jumped between all these structures, which is the likely cause of any warning on its trajectory's energy.", "known_errors": ["Against 15 barriers of small molecules on Ru, Rh, Ir and NiAl, derived from measurements (three are those of functionals that match molecular beams, one of them RPBE), the mean absolute error was 0.41 eV (46% of the mean size) in rev-vdW-DF2, 0.50 (55%) in r²SCAN+rVV10, 0.35 (39%) in optB88-vdW and 0.16 (18%) in RPBE. On average rev-vdW-DF2 put the 7 from the gas 0.56 eV (77%) too low, the 5 splittings on the surface 0.29 eV (31%) too low and the 3 recombinations 0.28 eV (22%) too high. In rev-vdW-DF2, 29 differences between them of over 0.2 eV (0.87 on average) were 58% off, and 86% had the right sign. So rev-vdW-DF2 missed our pass mark (0.2 eV and 25%, with differences under 50% off and 85% right in sign). RPBE met it. Trends between faces are barely tested. No measured case had a halogen, a precursor or a large ligand, or was on Mo or a silicide.", "A random 162 steps were searched again on PET-MAD alone, about three times as hard and from another seed. In rev-vdW-DF2 its top was over 0.1 eV lower (about 14% of a typical barrier) in 24, and that much higher in 11. Only 10 of the lower ones were converged saddles that lead to the products, and those were at most 0.5 eV lower.", "As a test of the program alone, VASP made r²SCAN+rVV10 single points on the same structures for 1099 steps of smaller fragments without spin. Its barriers differed from our DFT code's by a mean 0.004 eV (0.6% of their mean size), and by at most 0.03."], "outcome": "The top is a saddle that was converged on DFT's forces, with a negative curvature along its mode. DFT relaxations from its two sides gave the structures before and after it. Those could stop at 0.05 eV/Å, so either may be a shelf and no true minimum.", "top_above_the_reactants_eV": {"rev-vdW-DF2": 0.55, "r²SCAN+rVV10": 0.56, "optB88-vdW": 0.45, "RPBE": 0.04, "range": "0.52 eV, 130% of their mean size (0.11 eV without RPBE)"}, "reaction_energy_eV": {"rev-vdW-DF2": -0.33, "r²SCAN+rVV10": -0.47, "optB88-vdW": -0.41, "RPBE": -0.84, "range": "0.51 eV, 100% of their mean size (0.14 eV without RPBE)", "signs": "agree"}, "rates": {"about": "By transition-state theory, at kT/h over the highest in free energy of the top and the two sides, with no tunnelling, diffusion or count of equivalent paths. Where two fragments meet, a constant is per site, and is to be multiplied by both coverages. The adsorbate's atoms vibrate harmonically on a rigid slab, with imaginary modes and those under 50 cm⁻¹ raised to that, which understates the entropy of what is loosely bound.", "°C": [200, 300, 400], "forward": {"rev-vdW-DF2_zero_point_change_to_the_top_eV": -0.05, "rev-vdW-DF2_prefactor_over_the_top_at_300_°C_per_s": "9.1e+13", "log10_rate_constant_per_s": {"rev-vdW-DF2": [8.6, 9.6, 10.3], "r²SCAN+rVV10": [8.5, 9.5, 10.3], "optB88-vdW": [9.6, 10.5, 11.1], "RPBE": [13.0, 13.1, 13.1], "range": [4.5, 3.6, 2.8], "range_without_RPBE": [1.1, 1.0, 0.8]}}, "backward": {"rev-vdW-DF2_zero_point_change_to_the_top_eV": 0.02, "rev-vdW-DF2_prefactor_over_the_top_at_300_°C_per_s": "7.0e+12", "log10_rate_constant_per_s": {"rev-vdW-DF2": [3.2, 4.9, 6.1], "r²SCAN+rVV10": [1.6, 3.6, 5.0], "optB88-vdW": [3.4, 5.1, 6.3], "RPBE": [2.2, 3.9, 5.1], "range": [1.8, 1.5, 1.3], "range_without_RPBE": [1.8, 1.5, 1.3]}}}, "in_rev-vdW-DF2": {"apart": {"cyclo[CCCH2CCHCHCHCH]*": "C to 1 Si (×2); C to 1 Pt and 1 Si", "CH2CCHCHCHCHCC*": "C to 1 Si (×3)"}, "along_the_path": {"before": {"eV_against_the_top_on_the_structures_mesh": -0.44, "parting_C2–C3_Å": 1.58, "bonded": "C to 1 Si (×2)"}, "top": {"eV_against_the_top_on_the_structures_mesh": 0.0, "parting_C2–C3_Å": 2.19, "bonded": "C to 1 Si (×2)"}, "after": {"eV_against_the_top_on_the_structures_mesh": -0.3, "parting_C2–C3_Å": 3.48, "bonded": "C to 1 Si (×2)"}}, "at_the_top": {"bonds_to_the_slab_Å": {"C2–Si(s)": [1.83], "C6–Si(s)": [1.88]}, "own_bonds_Å": {"C1–C2": 1.26, "C3–C6": 1.4, "C6–C7": 1.42, "C7–C9": 1.4, "C9–C11": 1.41, "C1–C13": 1.36, "C11–C13": 1.4}, "bader_charge_e": -1.34, "bader_charges_e": {"C1": -0.24, "C2": -0.67, "C3": -0.02, "C6": -0.67, "C7": -0.02, "C9": -0.01, "C11": 0.01, "C13": 0.06}, "work_function_eV": {"clean": 5.07, "with_it": 4.6}, "largest_move_of_a_slab_atom_Å": 0.11, "wavenumbers_cm-1": "316i 35 65 116 135 192 254 269 300 305 372 446 481 544 563 672 707 783 814 843 864 928 947 976 982 1091 1138 1206 1285 1360 1408 1430 1459 1498 1522 1982 2983 3023 3025 3041 3054 3113", "structure_Å": "C1 0.00 0.00 2.73; C2 0.66 -0.29 1.70; C3 1.11 -2.35 2.26; H4 2.06 -2.46 1.73; H5 1.18 -2.12 3.33; C6 -0.03 -3.01 1.78; C7 -1.28 -3.07 2.45; H8 -1.95 -3.85 2.05; C9 -1.88 -2.35 3.48; H10 -2.80 -2.83 3.85; C11 -1.60 -1.14 4.17; H12 -2.22 -0.99 5.06; C13 -0.71 -0.10 3.90; H14 -0.58 0.67 4.66; Si(s) 1.06 -0.13 -0.07; Si(s) -0.10 -3.43 -0.05"}}, "run_times": ["a search for a fragment's poses with the learned potential PET-MAD (110 atoms): 824 s on 16 vCPUs (AMD EPYC).", "a search for a step's saddles with the learned potential PET-MAD (110 atoms): 596 s on 16 vCPUs (AMD EPYC).", "rev-vdW-DF2 search for a saddle and its ends in our DFT code, with the learned potential PET-MAD choosing the steps (110 atoms): 1,016 s on 16 vCPUs (AMD EPYC).", "rev-vdW-DF2 relaxation of a slab in our DFT code (96 atoms): 43 s on 16 vCPUs (AMD EPYC).", "rev-vdW-DF2 single point on a slab in our DFT code, with a search for lower electronic states, 3 runs (96 to 110 atoms): 36 to 480 s each on 16 vCPUs (AMD EPYC, Intel Xeon).", "r²SCAN+rVV10 single point on a slab in our DFT code, with a search for lower electronic states, 2 runs (96 to 110 atoms): 139 to 421 s each on 16 vCPUs (AMD EPYC, Intel Xeon).", "optB88-vdW single point on a slab in our DFT code, with a search for lower electronic states, 2 runs (96 to 110 atoms): 39 to 156 s each on 16 vCPUs (AMD EPYC).", "RPBE single point on a slab in our DFT code, with a search for lower electronic states, 2 runs (96 to 110 atoms): 25 to 55 s each on 16 vCPUs (AMD EPYC, Intel Xeon).", "searches for saddles and their ends with a learned potential, and not DFT (110 atoms): 19 s on one shared H100.", "rev-vdW-DF2 force constants of an adsorbate by finite differences in our DFT code, 3 runs (110 atoms): 959 to 1,392 s each on 16 vCPUs (Intel Xeon)."]}